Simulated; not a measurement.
{"formula": "Sc3HfIn4", "space_group": "Pmma", "property": "relaxed structure and formation energy", "method": {"name": "r²SCAN", "program": "dft", "known_error": "On alloys and other crystals with few anions or none in our tests, it missed measured formation enthalpies by 0.05 eV per atom and volumes by 1.5% on average. Its competing phases and elements may have used any of our builds. Put on one zero, their energies agreed within 0.13 meV per atom in nine of ten, but about one magnetic run in fifty ended in another state."}, "notes": ["A learned potential took the relaxation's first steps, and DFT finished it. No distortion of lower symmetry was looked for, except any that an order of spins or orbitals brings, so the crystal may be unstable against one.", "The values with spin–orbit coupling rest on a further run, with no atom moved and the spins started along c. All the others leave it out.", "The hull is built from a list of measured and predicted phases of these elements, in the same method. Most of those were relaxed by a learned potential and then loosely by DFT, which in a few left the potential's cell as it was.", "In our tests the cohesive energies of 22 transition metals missed by 0.4 eV per atom on average, and a compound carries its elements' errors in proportion.", "The states at the Fermi level are averaged over about 0.1 eV.", "A label such as Sc1 counts that element's sites, in the structure's order.", "The formation energy is relative to hcp Sc (ferromagnetic in r²SCAN, unlike the real metal; the moments lower that metal by about 40 meV per Sc atom), hcp Hf and tetragonal In.", "Our list of phases has no other structure of this formula, so none was compared.", "r²SCAN can give a metal moments that are too large, or that the real one lacks, and can choose the wrong order."], "caution": "Some of these results are doubtful; see the notes after them.", "values": {"formation_energy_eV_per_atom": -0.439, "energy_above_hull_meV_per_atom": 43, "cohesive_energy_eV_per_atom": 3.94, "band_gap_eV": 0.0, "states_at_fermi_level_per_eV_per_atom": 0.52, "unenhanced_sommerfeld_coefficient_mJ_per_K2_per_mol_of_atoms": 1.24, "density_g_per_cm3": 7.26, "volume_Å3_per_atom": 22.08, "magnetic_order": "ferromagnetic", "kind_of_order_is_decided_in_this_method": false, "net_moment_μB_per_formula_unit": 2.62, "formation_energy_with_spin_orbit_eV_per_atom": -0.443, "band_gap_with_spin_orbit_eV": 0.0, "states_at_fermi_level_with_spin_orbit_per_eV_per_atom": 0.5, "dimensions_of_bonding": 3, "is_polar": false, "nearest_neighbours_Å": {"Sc–In": 3.1, "Hf–In": 3.13}, "neighbours": {"Sc1": "8 In (4 at 3.13 and 4 at 3.14 Å), 2 Sc at 3.16 Å and 2 Hf at 3.20 Å [cuboctahedron]", "Sc2": "8 In (2 at 3.11, 4 at 3.14 and 2 at 3.16 Å) and 4 Sc (2 at 3.16 and 2 at 3.20 Å) [anticuboctahedron]", "Sc3": "8 In (2 at 3.10, 4 at 3.13 and 2 at 3.15 Å), 2 Hf at 3.16 Å and 2 Sc at 3.20 Å [anticuboctahedron]", "Hf": "8 In at 3.13 Å and 4 Sc (2 at 3.16 and 2 at 3.20 Å) [cuboctahedron]", "In1": "2 Hf at 3.13 Å, 6 Sc (4 at 3.13 and 2 at 3.14 Å) and 4 In (2 at 3.18, 1 at 3.19 and 1 at 3.21 Å) [cuboctahedron]", "In2": "6 Sc at 3.10 to 3.16 Å, 2 Hf at 3.13 Å and 4 In (3 at 3.18 and 1 at 3.22 Å) [anticuboctahedron]"}, "lowest_mixture_of_other_formulas": [{"formula": "ScIn", "space_group": "P4/mmm", "share_of_atoms": 0.75, "formation_energy_eV_per_atom": -0.556, "structure_is_from": "the Materials Project"}, {"formula": "HfIn", "space_group": "P4/mmm", "share_of_atoms": 0.25, "formation_energy_eV_per_atom": -0.257, "structure_is_by_analogy": true}], "energy_above_that_mixture_meV_per_atom": 43}, "structure": {"cell": {"a": 10.259, "b": 6.4, "c": 5.381}, "sites": [["Sc", "2a", 0, 0, 0], ["Sc", "2e", 0.25, 0, 0.343], ["Sc", "2f", 0.25, 0.5, 0.3434], ["Hf", "2b", 0, 0.5, 0], ["In", "4h", 0, 0.251, 0.5], ["In", "4k", 0.25, 0.2513, 0.8485]], "relaxed_in": "r²SCAN", "before_relaxation": {"source": "a calculated one from the Alexandria database", "space_group": "Pmma", "cell": {"a": 10.266, "b": 6.507, "c": 5.327}, "sites": [["Sc", "2a", 0, 0, 0], ["Sc", "2e", 0.25, 0, 0.3729], ["Sc", "2f", 0.25, 0.5, 0.3639], ["Hf", "2b", 0, 0.5, 0], ["In", "4h", 0, 0.2505, 0.5], ["In", "4k", 0.25, 0.2508, 0.8698]]}}, "notes_on_the_results": {"notes": ["The magnetic order is undecided, since the lowest states are too close to rank with confidence."]}, "run_times": {"relaxation_and_ground_state": ["The learned potential PET-MAD, first guess at the structure, which DFT may not use (16 atoms): 15 s on 4 vCPUs (AMD EPYC).", "r²SCAN single point, 2 runs (16 atoms): 19 s (120 k-points, light settings) and 23 s (36 k-points, spin-polarised) on 4 vCPUs (AMD EPYC).", "r²SCAN single point, 59 runs (spin-polarised): from 11 s to 3.0 min (both of those: 16 atoms, 120 k-points, light settings) on 16 vCPUs, summing to 48 min.", "r²SCAN relaxation, 6 runs (spin-polarised): from 29 s (16 atoms, 108 k-points, 5 steps) to 3.1 min (64 atoms, 64 k-points, 4 steps) on 16 vCPUs, summing to 7.2 min.", "r²SCAN single point, 2 runs (16 atoms, 120 k-points, spin-polarised, light settings): 81 s to 5.7 min each on 16 vCPUs (AMD EPYC).", "r²SCAN single point with band energies (16 atoms, 256 k-points, bands at 137 k-points, spin-polarised): 57 s on 16 vCPUs (AMD EPYC).", "r²SCAN single point with density of states (16 atoms, 64 k-points, 512-point k-mesh for the density of states, spin-polarised): 32 s on 16 vCPUs (AMD EPYC).", "r²SCAN+SOC single point with density of states (16 atoms, 64 k-points, 512-point k-mesh for the density of states): 3.4 min on 16 vCPUs (Intel Xeon).", "Together these used 18 vCPU-hours."]}}